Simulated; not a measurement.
{"film": "amorphous In–Ga–Zn oxide (In:Ga:Zn = 2:1:2)", "defect": "one added H", "method": "Plane-wave PAW DFT in VASP 6.6.1, with the potentials In_d, Ga_d_GW, Zn, O and H, at 450 eV, in a periodic amorphous cell of about 72 metal atoms, made self-consistent at the one k-point (¼, ¼, ¼). Each run begins with a rough one in PBEsol, which in a charged cell gives a BRMIX warning, as it starts from neutral atoms. Every run is a single point at a structure that r²SCAN relaxed in our DFT code, in a cell that a learned potential had quenched. A defect's structure is a minimum from a search about one site. It needn't be the lowest there, nor its charge the stable one. The cell has one defect for about 100 O, and a uniform background cancels any charge. Its O are matched to the perfect film's by the least movement, which also names any vacant site, and a distance from the defect is from the nearest of that site and its H. r²SCAN and LAK are meta-GGAs, and HSE06 is a screened hybrid. A shift is a core electron's binding energy, as XPS sees it, less its element's mean in the perfect cell. An initial-state shift has no hole, and is that of the depth of r²SCAN's 1s level, for the metals too. A shift with the hole comes from the cost in total energy of taking an electron from one atom's O 1s, In 3d, Ga 2p or Zn 2p shell and out of the cell, while the valence electrons relax, without spin, and the atoms and the other core electrons are held. That cost less the 1s level's depth is set against its mean over eight O, or two atoms of that metal, drawn at random from the perfect cell, and the difference is added to the initial-state shift. A defect's cell is aligned with the perfect one on the levels of the half of the atoms that lie furthest from the defect. The atoms described are any hydroxyl's O, the nearest metal to any H on metal and, where electrons are trapped, the nearby metal or pair of metals whose spheres gain most s electrons in r²SCAN. Beside an H, those must also match the metals that hold the electrons in our DFT code. If that leaves no O or no metal, the most changed one is added, which is that within 4 Å whose 1s level the defect moves most, up or down. In, Ga and Zn count as bonded to O within 2.65, 2.35 and 2.5 Å, and to H within 2.45, 2.2 and 2.25, and H to O within 1.3.", "film's_making": "The film is modelled by 7 cubic, periodic and stoichiometric cells of 161 atoms, with no surface and no hydrogen of their own. A learned potential cooled each from a melt, at 10 K/ps from 1,900 to 700 K, at no pressure. 1 more of this film's cells was dropped for beginning to crystallise. r²SCAN relaxed the cells to zero pressure, though a cube keeps a shear stress of about 1 GPa, and aged them: it put a vacancy (neutral, and +2) or a proton at each O, or a hydride beside each metal atom, relaxed, undid that and relaxed again, and kept any form that was over 0.04 eV lower with no O–O or metal–metal bond. A wider search can still find lower ones. A sputtered or ALD film isn't made so, and its structure may differ.", "known_errors": "An initial-state shift can have the wrong sign beside a defect: in our first 450 or so defects, r²SCAN's hole added 0.4 to 1.0 eV at a hydroxyl, and took 0.3 to 1.0 eV from a metal with trapped electrons, 0.2 ± 0.1 from a hydride's metal and 0.1 ± 0.2 from an O beside a vacancy. Beside a charged defect that was alone, with no free carriers, the shifts would be roughly 0.2 eV higher for each positive charge and lower for each negative one, which can be 100% of them, and that isn't added. The few drawn atoms leave the zero of the shifts with a hole unsure by about 0.04 eV, or 8% of a shift of 0.5 eV. In five defects' cells, a cutoff of 600 eV or four k-points moved r²SCAN's shifts by at most 0.01 eV, or 2% of their mean size. Between gases, such shifts were within about 5% of those of PySCF with all electrons, though each metal had only two or three gases. No larger cell was tried, and no second code has repeated a film.", "lab_check": "Against hydroxyls' measured O 1s shifts in eight crystalline hydroxides and oxyhydroxides, r²SCAN's were 14% (0.16 eV) off on average, mostly too small, which passes our bar of 25%. LAK's and HSE06's were 12% off. In amorphous InGaZnO₄, ZnGa₂O₄ and ZnAl₂O₄, seven separations of O 1s from a metal's line, less the same in that metal's own oxide, were 92% (0.23 eV) off in r²SCAN, which misses that bar, though the sources themselves scatter by 0.1 to 0.3 eV. The shifts of metal–metal bonds in GaSe and InSe had the right sign and were 33% too small, but are too few for a test. No shift at a vacancy or a hydride was checked.", "series": "XPS shifts: added H atoms in amorphous In–Ga–Zn oxide (In:Ga:Zn = 2:1:2)", "cell": {"name": "cell 6, site 137", "atoms_with_no_defect": "In28 Ga14 Zn28 O91", "side_Å": 12.82, "film's_density_g/cm³": 6.03}, "charge": "+1", "hydrogen_is": "a hydroxyl", "atoms_within_4_Å_of_the_defect_or_described_below,_by_their_numbers_in_this_cell,_xyz_in_Å": "H 161: 0.00 0.00 0.00; O 99: 0.34 -0.83 -0.39; O 127: -0.85 1.68 0.60; Zn 51: -1.18 -1.61 -1.46; Zn 65: 2.28 -0.78 -0.68; O 156: -2.07 0.13 -1.47; Ga 32: -1.23 1.82 -1.29; In 25: 0.51 -2.16 1.45; O 123: 0.33 -0.45 2.82; O 151: -1.55 -2.32 1.07; O 133: 2.88 0.93 -0.07; In 11: -0.99 1.16 2.77; O 103: 2.51 -2.22 0.63; O 137: 0.24 3.18 -1.22; Ga 38: 0.04 3.35 0.84; In 13: 2.31 2.67 -1.01; O 112: -0.57 -1.50 -3.45; Ga 33: -3.00 -1.57 1.86; O 77: -2.76 0.06 2.73; O 92: -1.02 1.92 -3.24", "atoms": [{"line": "O 1s of atom 99", "is": "a hydroxyl's O", "neighbours_(and_how_many_O_each_metal_has)": "Zn at 1.96 Å (4 O), Zn at 2.01 Å (4 O), In at 2.28 Å (6 O); H at 0.981 Å", "from_the_defect_Å": 0.98, "in_the_perfect_film": "Zn at 1.86 Å (4 O), Zn at 1.89 Å (4 O), In at 2.10 Å (6 O)", "moved_from_there_Å": 0.1, "initial-state_shift_in_r²SCAN_eV": 1.1, "of_which_the_change_from_the_perfect_film_eV": 1.84, "shift_with_the_hole_eV": {"r²SCAN": 1.89, "LAK": 2.01, "HSE06": 1.92}}, {"line": "Zn 2p of atom 51", "is": "the most changed metal within 4 Å", "neighbours": "O at 1.95, 1.95, 2.01 and 2.08 Å; nearest metal Zn at 3.18 Å", "from_the_defect_Å": 2.48, "in_the_perfect_film": "O at 1.89, 1.98, 1.99 and 2.09 Å; nearest metal Zn at 3.20 Å", "moved_from_there_Å": 0.11, "initial-state_shift_in_r²SCAN_eV": 0.32, "of_which_the_change_from_the_perfect_film_eV": 0.52, "shift_with_the_hole_eV": {"r²SCAN": 0.46, "LAK": 0.5, "HSE06": 0.5}}], "other_atoms_within_4_Å": {"columns": "the atom (and its neighbours), its distance from the defect in Å, its initial-state shift in r²SCAN, and the change in that from the perfect film, in eV", "rows": ["O 127 (InGa2) 1.97 0.10 0.22", "Zn 65 (4 O) 2.50 0.13 0.38", "O 156 (InGaZn) 2.54 0.11 0.16", "Ga 32 (5 O) 2.55 0.50 0.09", "In 25 (6 O) 2.65 0.15 0.35", "O 123 (In2Ga) 2.88 0.05 0.07", "O 151 (InGaZn) 2.99 -0.02 0.24", "O 133 (In2Zn, was In3Zn) 3.02 -0.45 -0.01", "In 11 (5 O) 3.16 0.57 0.10", "O 103 (In3Zn) 3.41 0.21 0.31", "O 137 (In2Ga2) 3.41 0.17 -0.01", "Ga 38 (5 O) 3.45 0.12 0.05", "In 13 (5 O) 3.67 -0.23 -0.02", "O 112 (InGaZn2) 3.80 0.40 0.05", "Ga 33 (4 O) 3.86 0.01 0.10", "O 77 (InGa2) 3.89 0.48 0.07", "O 92 (InGaZn2) 3.90 0.38 0.10"]}, "initial-state_shifts_in_r²SCAN_of_the_cell's_90_O_other_than_a_hydroxyl's": {"mean_change_from_the_perfect_film_of_the_10_within_4_Å_eV": 0.12, "greatest_eV": {"here": 0.86, "at_the_same_sites_in_the_perfect_film": 0.73}, "number_over_+0.8_eV": {"here": 1, "at_the_same_sites_in_the_perfect_film": 0}}, "rough_addition_to_the_shifts_beside_the_defect_if_it_were_alone,_with_no_background_or_free_carriers,_as_a_point_charge_in_the_film's_calculated_static_permittivity_eV": 0.2, "mean_seconds_for_one_hole_on_16_vCPUs,_with_the_last_two_starting_from_r²SCAN's_orbitals": {"the start in PBEsol": 236, "r²SCAN": 374, "LAK": 512, "HSE06": 2570}, "run_times": ["r²SCAN ground state, with core levels and field gradients, in VASP, 2 runs (161 to 162 atoms): 481 to 807 s each on 16 vCPUs (Intel Xeon).", "single points with a core hole in r²SCAN, then LAK, then HSE06, in VASP, 2 runs (162 atoms): 3,317 to 4,073 s each on 16 vCPUs (AMD EPYC, Intel Xeon).", "LAK ground state, with core levels and field gradients, in VASP (162 atoms): 668 s on 16 vCPUs (AMD EPYC).", "HSE06 ground state, with core levels and field gradients, in VASP (162 atoms): 1,855 s on 16 vCPUs (Intel Xeon)."]}